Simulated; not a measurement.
{"formula": "BN", "crystal": "cubic BN", "space_group": "F-43m", "property": "how much a point defect lowers the lattice thermal conductivity", "of": {"defect": "As on N's site", "site": "4c (0.25, 0.25, 0.25)", "charge": 0, "unpaired_electrons": 0, "guest's_distance_from_that_site_in_r²SCAN_Å": 0.0, "masses_amu": {"As": 74.9, "N": 14.0}, "1e20_per_cm3_as_percent_of_the_atoms": 0.059}, "series": ["Defects on N's site in cubic BN, at a charge of 0, as scatterers of heat", "As on N's site in cubic BN, at each charge, as a scatterer of heat", "As on N's site in different crystals, at a charge of 0, as a scatterer of heat"], "method": {"programs": "VASP 6.6.1 for the forces, phono3py 4.13 for three-phonon scattering and the Boltzmann equation, FourPhonon 1.3 for four-phonon scattering, and our own scripts for the sum over the three lowest branches, isotope scattering (by Tamura's formula), relaxations, force constants and T-matrix", "steps": ["The defect's spin and starting structure were taken from a separate search of ours in VASP, among several structures. By that search's energies in r²SCAN, set against HSE06's band edges, this is its stable charge for Fermi levels from 1.08 to 5.79 eV above the valence-band top, in a gap of 5.79 eV.", "It was relaxed in r²SCAN in supercells of 64 and 216 sites, and from r²SCAN's structure in HSE06 and in PBEsol in 64, each at that method's own lattice constants. Since one k-point can distort a defect in the small supercell, r²SCAN relaxed it there with 4 symmetric ones, and the force that one alone then leaves was taken out of the other two methods' relaxations. Its distances and stretching constants are given for the large supercell in r²SCAN, and for the small one in the other two.", "In each of those, force constants were calculated for the guest and its first neighbours, and for any far-moved or spin-bearing atoms and their neighbours, by moves of ±0.02 Å, with symmetry used for equivalent atoms. In r²SCAN's small supercell that was done for the nearest 17 atoms, out to about the second neighbours, and every method takes the outer ones' part from there. HSE06 and PBEsol take the change from the small supercell to the large one from r²SCAN. Further out, to about 7 Å, the change in the force constants comes from the defect's strain and the pure crystal's third-order constants.", "Each phonon's rate of scattering is the T-matrix's, which holds to all orders for one defect in an endless crystal (after Mingo and others, 2010). It's averaged over the defect's orientations, multiplied by the concentration, and added to the phonon's other rates. A rate that is given for a frequency is a weighted mean over the phonons within about 12% of it, each scaled to it as the fourth power (or within about 20% and as the square, for the pure crystal's). So near a sharp resonance it can be far from the rate at that very frequency. Mass and bonds interfere, so their separate parts don't add up to the whole. A resonance here is a frequency at which one scattering channel's phase shift rises through an odd multiple of π/2, where that channel scatters as strongly as it can. It may be sharp or very broad, and is counted only if the shift goes on by at least 0.1π before it falls back. The shifts are found with the crystal's spectrum smoothed over about 0.2% of its highest frequency, so a resonance that needs a sharper feature of that spectrum, such as a flat band's edge, isn't counted. In 200 tests on coarser grids of frequencies and wavevectors, 96% gave the same result within 3%. In the others the lowest resonance moved by up to 60%, or was found on only one grid.", "The pure crystal was relaxed in each method, at 0 K and with no thermal expansion. HSE06's was relaxed in r²SCAN with the hybrid's change in the forces and stress added, as found in a supercell of 64 atoms.", "Its harmonic force constants come from moving each atom by ±0.02 Å, in r²SCAN in a supercell of 216 atoms. HSE06's and PBEsol's are those, plus the method's own difference from r²SCAN in 64 atoms. Each supercell has one k-point, away from Γ, and a cutoff of 420 eV. The dipoles' long-range part has VASP's Born charges in PBEsol, and the electronic permittivity in r²SCAN from our DFT code. It's multiplied by 0.97 in HSE06 and 0.83 in PBEsol, as fitted to their distant force constants.", "Its third- and fourth-order constants were fitted to the forces in small, randomly shaken supercells, in r²SCAN and in PBEsol. HSE06 has no fit of its own. It takes r²SCAN's, with the third order multiplied by 1.06, the ratio of the two methods' cubic forces in one shaken supercell.", "The conductivity is the lattice's alone, with three-phonon, four-phonon and natural isotope scattering, and is a mean over directions unless one is named. Relaxation times were summed over a mesh of 29,791 wavevectors, except in the three lowest branches, which our own script summed over 6,000 distinct ones that crowd towards Γ. There the three- and four-phonon rates are interpolated, with the three-phonon ones near Γ calculated on meshes two and four times as fine. For longer waves than were calculated, both are taken to fall as the square of the frequency. What the full solution of the Boltzmann equation adds to the relaxation times' result was taken from a mesh of 9,261 wavevectors, and the tunnelling between branches was added."], "known_error": "This method missed our pass mark against measurements at 300 K. For 11 impurities that give few free carriers, r²SCAN's added thermal resistivity is typically off by a factor of 1.6, either way, where the mark was 1.5. The worst three are off by 2.5 to 3, and the conductivity itself typically by 22%. Of 21 pairs of their samples that differ clearly, 15 are in the right order. A twelfth impurity gave no result. The change in the force constants is cut off beyond the nearest atoms, in every method alike. Against r²SCAN's own forces for a frozen sound wave, on ten dopants, that put the bonds' part of the scattering off by about 10% in the middle of the acoustic band, and by a typical factor of 1.5 (2.7 at worst) at the lowest frequencies tested, either way. Against published calculations of 12 defects, r²SCAN's added resistivity is within 40% for nine. For three shallow dopants it's about two to four times smaller than theirs, which we haven't explained."}, "results": {"r²SCAN": {"mean_conductivity_at_300_K_W_per_m_K": {"pure": 788, "1e17 per cm³": 784, "1e18 per cm³": 755, "1e19 per cm³": 613, "1e20 per cm³": 318, "1e21 per cm³": 101}, "defects_per_cm3_that_lower_it_by": {"a tenth": 2.9e+18, "half": 5.7e+19}, "with_1e20_defects_per_cm3": {"fall_at_300_K_percent": 60, "added_thermal_resistivity_at_300_K_m_K_per_kW": 1.9, "conductivity_at_300_K_with_part_of_the_scattering_W_per_m_K": {"the change of mass alone": 328, "the change of the bonds alone": 603}, "other_conductivities_W_per_m_K": {"at 200 K": {"pure": 1530, "with_defects": 478}, "at 400 K": {"pure": 588, "with_defects": 282}, "at 600 K": {"pure": 414, "with_defects": 241}, "with boundaries that limit free paths to 20 nm, at 300 K": {"pure": 67.5, "with_defects": 54.8}, "with boundaries that limit free paths to 100 nm, at 300 K": {"pure": 216, "with_defects": 128}, "with boundaries that limit free paths to 1000 nm, at 300 K": {"pure": 535, "with_defects": 215}}, "below_which_half_of_the_heat_is_carried_by_relaxation_times_at_300_K": {"frequency_THz": {"pure": 11}, "free_path_nm": {"pure": 270}}, "mean_scattering_rates_of_phonons_at_300_K_per_ns": {"3 THz": {"by_the_defects": 0.67, "by_their_mass_alone": 0.65, "by_their_bonds_alone": 0.022, "in_the_pure_crystal": 5.4}, "4 THz": {"by_the_defects": 2.6, "by_their_mass_alone": 2.5, "by_their_bonds_alone": 0.072, "in_the_pure_crystal": 9.0}, "6 THz": {"by_the_defects": 29, "by_their_mass_alone": 26, "by_their_bonds_alone": 0.42, "in_the_pure_crystal": 19}, "8 THz": {"by_the_defects": 380, "by_their_mass_alone": 280, "by_their_bonds_alone": 1.6, "in_the_pure_crystal": 27}, "12 THz": {"by_the_defects": 120, "by_their_mass_alone": 140, "by_their_bonds_alone": 12, "in_the_pure_crystal": 39}, "16 THz": {"by_the_defects": 110, "by_their_mass_alone": 71, "by_their_bonds_alone": 62, "in_the_pure_crystal": 69}}}, "lowest_resonance": {"frequency_THz": 8.7}, "the_guest's_neighbours": [{"to": "4 B", "distance_Å": 1.82, "stretching_constant_eV_per_Å2": 26.1}], "N's_neighbours_in_the_pure_crystal": [{"to": "4 B", "distance_Å": 1.56, "stretching_constant_eV_per_Å2": 9.3}], "principal_stiffnesses_against_moving_that_atom_alone_eV_per_Å2": {"As": [51.4, 51.4, 51.4], "N in the pure crystal": [38.5, 38.5, 38.5]}}, "HSE06": {"mean_conductivity_at_300_K_W_per_m_K": {"pure": 879, "1e17 per cm³": 874, "1e18 per cm³": 838, "1e19 per cm³": 672, "1e20 per cm³": 344, "1e21 per cm³": 110}, "defects_per_cm3_that_lower_it_by": {"a tenth": 2.6e+18, "half": 5.3e+19}, "with_1e20_defects_per_cm3": {"fall_at_300_K_percent": 61, "added_thermal_resistivity_at_300_K_m_K_per_kW": 1.8, "conductivity_at_300_K_with_part_of_the_scattering_W_per_m_K": {"the change of mass alone": 354, "the change of the bonds alone": 665}, "other_conductivities_W_per_m_K": {"at 200 K": {"pure": 1720, "with_defects": 523}, "at 400 K": {"pure": 651, "with_defects": 304}, "at 600 K": {"pure": 460, "with_defects": 262}, "with boundaries that limit free paths to 20 nm, at 300 K": {"pure": 69.4, "with_defects": 56.5}, "with boundaries that limit free paths to 100 nm, at 300 K": {"pure": 226, "with_defects": 133}, "with boundaries that limit free paths to 1000 nm, at 300 K": {"pure": 579, "with_defects": 226}}, "below_which_half_of_the_heat_is_carried_by_relaxation_times_at_300_K": {"frequency_THz": {"pure": 11}, "free_path_nm": {"pure": 310}}, "mean_scattering_rates_of_phonons_at_300_K_per_ns": {"3 THz": {"by_the_defects": 0.65, "by_their_mass_alone": 0.61, "by_their_bonds_alone": 0.024, "in_the_pure_crystal": 4.7}, "4 THz": {"by_the_defects": 2.5, "by_their_mass_alone": 2.4, "by_their_bonds_alone": 0.078, "in_the_pure_crystal": 8.4}, "6 THz": {"by_the_defects": 29, "by_their_mass_alone": 24, "by_their_bonds_alone": 0.45, "in_the_pure_crystal": 16}, "8 THz": {"by_the_defects": 390, "by_their_mass_alone": 260, "by_their_bonds_alone": 1.7, "in_the_pure_crystal": 23}, "12 THz": {"by_the_defects": 110, "by_their_mass_alone": 150, "by_their_bonds_alone": 12, "in_the_pure_crystal": 35}, "16 THz": {"by_the_defects": 110, "by_their_mass_alone": 72, "by_their_bonds_alone": 66, "in_the_pure_crystal": 65}}}, "lowest_resonance": {"frequency_THz": 8.7}, "the_guest's_neighbours": [{"to": "4 B", "distance_Å": 1.81, "stretching_constant_eV_per_Å2": 27.6}], "N's_neighbours_in_the_pure_crystal": [{"to": "4 B", "distance_Å": 1.56, "stretching_constant_eV_per_Å2": 10.5}], "principal_stiffnesses_against_moving_that_atom_alone_eV_per_Å2": {"As": [51.9, 51.9, 51.9], "N in the pure crystal": [40.2, 40.2, 40.2]}}, "PBEsol": {"mean_conductivity_at_300_K_W_per_m_K": {"pure": 844, "1e17 per cm³": 839, "1e18 per cm³": 805, "1e19 per cm³": 649, "1e20 per cm³": 333, "1e21 per cm³": 106}, "defects_per_cm3_that_lower_it_by": {"a tenth": 2.7e+18, "half": 5.4e+19}, "with_1e20_defects_per_cm3": {"fall_at_300_K_percent": 60, "added_thermal_resistivity_at_300_K_m_K_per_kW": 1.8, "conductivity_at_300_K_with_part_of_the_scattering_W_per_m_K": {"the change of mass alone": 343, "the change of the bonds alone": 633}, "other_conductivities_W_per_m_K": {"at 200 K": {"pure": 1640, "with_defects": 501}, "at 400 K": {"pure": 626, "with_defects": 295}, "at 600 K": {"pure": 436, "with_defects": 251}, "with boundaries that limit free paths to 20 nm, at 300 K": {"pure": 69.5, "with_defects": 56.7}, "with boundaries that limit free paths to 100 nm, at 300 K": {"pure": 225, "with_defects": 133}, "with boundaries that limit free paths to 1000 nm, at 300 K": {"pure": 566, "with_defects": 224}}, "below_which_half_of_the_heat_is_carried_by_relaxation_times_at_300_K": {"frequency_THz": {"pure": 11}, "free_path_nm": {"pure": 290}}, "mean_scattering_rates_of_phonons_at_300_K_per_ns": {"3 THz": {"by_the_defects": 0.73, "by_their_mass_alone": 0.69, "by_their_bonds_alone": 0.027, "in_the_pure_crystal": 5.2}, "4 THz": {"by_the_defects": 2.9, "by_their_mass_alone": 2.7, "by_their_bonds_alone": 0.087, "in_the_pure_crystal": 9.2}, "6 THz": {"by_the_defects": 37, "by_their_mass_alone": 30, "by_their_bonds_alone": 0.51, "in_the_pure_crystal": 17}, "8 THz": {"by_the_defects": 470, "by_their_mass_alone": 320, "by_their_bonds_alone": 1.9, "in_the_pure_crystal": 23}, "12 THz": {"by_the_defects": 99, "by_their_mass_alone": 120, "by_their_bonds_alone": 15, "in_the_pure_crystal": 37}, "16 THz": {"by_the_defects": 110, "by_their_mass_alone": 72, "by_their_bonds_alone": 69, "in_the_pure_crystal": 69}}}, "lowest_resonance": {"frequency_THz": 8.3}, "the_guest's_neighbours": [{"to": "4 B", "distance_Å": 1.82, "stretching_constant_eV_per_Å2": 26.1}], "N's_neighbours_in_the_pure_crystal": [{"to": "4 B", "distance_Å": 1.56, "stretching_constant_eV_per_Å2": 10.0}], "principal_stiffnesses_against_moving_that_atom_alone_eV_per_Å2": {"As": [48.7, 48.7, 48.7], "N in the pure crystal": [37.6, 37.6, 37.6]}}}, "agreement": "At 300 K, 1e20 of these defects per cm³ lower the mean conductivity by 60% in r²SCAN, 61% in HSE06 and 60% in PBEsol. So the methods agree closely on the added resistivity, whose largest value is 1.06 times the smallest. Beside that of the N that it replaces, the guest's mean stiffness is 33% higher in r²SCAN, 29% higher in HSE06 and 29% higher in PBEsol. In every method the change of mass alone scatters more than that of the bonds. The lowest resonance is at 8.7 THz in r²SCAN, 8.7 THz in HSE06 and 8.3 THz in PBEsol.", "structure": {"host": {"cell_in_Å": {"r²SCAN": {"a": 3.613}, "HSE06": {"a": 3.597}, "PBEsol": {"a": 3.607}}, "sites_in_r²SCAN": [["B", "4a", 0.0, 0.0, 0.0], ["N", "4c", 0.25, 0.25, 0.25]], "starting_structure": "a measured one from the Crystallography Open Database"}, "the_guest's_place_in_r²SCAN_as_fractions_of_the_cell": [0.25, 0.25, 0.25], "nearby_atoms_in_r²SCAN_in_Å_from_the_guest_with_x_along_a_and_y_in_the_plane_of_a_and_b": [["As", 0.0, 0.0, 0.0], ["B", -1.05, -1.05, -1.05], ["B", 1.05, 1.05, -1.05], ["B", 1.05, -1.05, 1.05], ["B", -1.05, 1.05, 1.05], ["N", 1.86, 1.86, -0.01], ["N", -1.86, -1.86, -0.01], ["N", -1.86, -0.01, -1.86], ["N", 0.01, 1.86, -1.86], ["N", 1.86, -0.01, 1.86], ["N", 0.01, -1.86, 1.86], ["N", 1.86, -1.86, 0.01], ["N", -0.01, -1.86, -1.86], ["N", 1.86, 0.01, -1.86], ["N", -1.86, 1.86, 0.01], ["N", -1.86, 0.01, 1.86], ["N", -0.01, 1.86, 1.86]]}, "notes": {"on all the methods": ["These values are for this defect alone, spread at random, with no clusters or precipitates. The higher concentrations may be far more than the crystal can dissolve.", "Spin–orbit coupling is left out.", "In r²SCAN, the added resistivity at 1e20 per cm³ changes by 1.7% without the finest mesh of wavevectors, by relaxation times, and by 0.96% if the second neighbours' own force constants come from the strain alone.", "The pure crystal's own force constants and scattering rates were calculated once beforehand, in 86 core-hours, which the runs below leave out."]}, "run_times": ["r²SCAN relaxation in VASP (64 atoms): 119 s on 32 vCPUs (AMD EPYC).", "r²SCAN relaxation in VASP, 2 runs (64 to 216 atoms): 30 to 741 s each on 16 vCPUs (AMD EPYC).", "r²SCAN force constants in VASP, 2 runs (64 to 216 atoms): 332 to 1,854 s each on 16 vCPUs (AMD EPYC).", "the change in the force constants, and the supercell's stability, 4 runs: 1 to 2 s each on 4 vCPUs (AMD EPYC, Intel Xeon).", "the T-matrix, and the Boltzmann equation in phono3py, 3 runs: 277 to 397 s each on 16 vCPUs (AMD EPYC, Intel Xeon).", "the scattering's phase shifts, for any resonances, 3 runs: 101 to 116 s each on 16 vCPUs (AMD EPYC).", "HSE06 relaxation in VASP (64 atoms): 155 s on 16 vCPUs (AMD EPYC).", "HSE06 force constants in VASP (64 atoms): 450 s on 16 vCPUs (AMD EPYC).", "PBEsol relaxation in VASP (64 atoms): 38 s on 16 vCPUs (AMD EPYC).", "PBEsol force constants in VASP (64 atoms): 85 s on 16 vCPUs (AMD EPYC)."]}